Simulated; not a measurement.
{"formula": "Sr5(PO4)3Cl", "space_group": "P6_3/m", "property": "electric field gradients and quadrupole couplings", "method": {"name": "r²SCAN", "program": "dft", "known_error": "In our tests on 74 crystals, 83 quadrupole couplings of various elements lay typically 10% from the measured ones, and within 25% four times in five, though small ones can be far off."}, "notes": ["The gradients are for atoms at rest. Vzz is the tensor's principal value of largest size. A coupling is the size of eQVzz/h, for the isotope's tabulated quadrupole moment Q (Stone, IAEA, INDC(NDS)-0833, 2021). A site's number counts its element's sites in the structure's order.", "The remaining notes are on the crystal's structure and ground state.", "The gap in r²SCAN is typically 20 to 30% too narrow, by our tests."], "structure": {"cell": {"a": 9.898, "c": 7.191}, "sites": [["Sr", "4f", "1/3", "2/3", 0.0012], ["Sr", "6h", 0.008, 0.2572, 0.25], ["P", "6h", 0.4073, 0.3721, 0.25], ["O", "6h", 0.1435, 0.6622, 0.25], ["O", "6h", 0.533, 0.1209, 0.25], ["O", "12i", 0.0894, 0.3561, 0.5763], ["Cl", "2b", 0, 0, 0]], "relaxed_in": "r²SCAN", "starting_structure": "a measured one from the Crystallography Open Database"}, "values": {"sites": {"Sr1": {"Vzz_1e21_V_per_m2": -2.58, "asymmetry": 0.0, "isotope": "87Sr", "quadrupole_coupling_size_MHz": 19.0, "highest_NQR_line_MHz": 3.17}, "Sr2": {"Vzz_1e21_V_per_m2": -6.46, "asymmetry": 0.37, "isotope": "87Sr", "quadrupole_coupling_size_MHz": 47.6, "highest_NQR_line_MHz": 7.85}, "P": {"Vzz_1e21_V_per_m2": 0.53, "asymmetry": 0.11}, "O1": {"Vzz_1e21_V_per_m2": 8.23, "asymmetry": 0.22, "isotope": "17O", "quadrupole_coupling_size_MHz": 5.1, "highest_NQR_line_MHz": 1.51}, "O2": {"Vzz_1e21_V_per_m2": 7.72, "asymmetry": 0.11, "isotope": "17O", "quadrupole_coupling_size_MHz": 4.78, "highest_NQR_line_MHz": 1.43}, "O3": {"Vzz_1e21_V_per_m2": 7.76, "asymmetry": 0.12, "isotope": "17O", "quadrupole_coupling_size_MHz": 4.8, "highest_NQR_line_MHz": 1.44}, "Cl": {"Vzz_1e21_V_per_m2": 3.06, "asymmetry": 0.0, "Vzz_axis": "along c", "isotope": "35Cl", "quadrupole_coupling_size_MHz": 6.05, "highest_NQR_line_MHz": 3.03}}}, "ground_state": {"method": "r²SCAN", "program": "dft", "energy_above_hull_meV_per_atom": 0, "magnetic_order": "none"}, "notes_on_the_results": {"notes": ["By Löwdin's projections, Cl's p orbital along the axis of Vzz holds 1.80 electrons, and the two across it 1.82 each on average. These counts move charge from anions to cations, so they compare only between sites with like neighbours, and to about 0.03 electron. In our tests an imbalance of under 0.2 electron followed the gradient poorly."]}, "run_times": {"this_property": ["r²SCAN single point with electric field gradients (42 atoms, 96 k-points): 14 s on 16 vCPUs (AMD EPYC).", "r²SCAN single point (42 atoms, 96 k-points): 23 s on 16 vCPUs (AMD EPYC).", "Together these used 9.9 vCPU-minutes."]}}